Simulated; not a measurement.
{"formula": "VOF3", "space_group": "P4_1", "property": "electric field gradients and quadrupole couplings", "method": {"name": "r²SCAN", "program": "dft", "known_error": "In our tests on 74 crystals, 83 quadrupole couplings of various elements lay typically 10% from the measured ones, and within 25% four times in five, though small ones can be far off."}, "notes": ["The gradients are for atoms at rest. Vzz is the tensor's principal value of largest size. A coupling is the size of eQVzz/h, for the isotope's tabulated quadrupole moment Q (Stone, IAEA, INDC(NDS)-0833, 2021). A site's number counts its element's sites in the structure's order.", "The remaining notes are on the crystal's structure and ground state.", "In our tests on thirteen oxides of pentavalent V, the gap in r²SCAN was from 13% narrower than the measured one to 30% wider, and more often wider."], "caution": "Some of these results are doubtful; see the notes after them.", "values": {"sites": {"V": {"Vzz_1e21_V_per_m2": -3.83, "asymmetry": 0.73, "Vzz_axis": "at 21° to its shortest bond (to O)", "isotope": "51V", "quadrupole_coupling_size_MHz": 4.81, "highest_NQR_line_MHz": 0.972}, "O": {"Vzz_1e21_V_per_m2": -2.22, "asymmetry": 0.84, "isotope": "17O", "quadrupole_coupling_size_MHz": 1.38, "highest_NQR_line_MHz": 0.374}, "F1": {"Vzz_1e21_V_per_m2": 12.0, "asymmetry": 0.23}, "F2": {"Vzz_1e21_V_per_m2": 7.92, "asymmetry": 0.88}, "F3": {"Vzz_1e21_V_per_m2": 9.73, "asymmetry": 0.5}}}, "structure": {"cell": {"a": 5.234, "c": 8.991}, "sites": [["V", "4a", 0.0569, 0.3912, 0], ["O", "4a", 0.2, 0.5607, 0.4206], ["F", "4a", 0.074, 0.8394, 0.6526], ["F", "4a", 0.0621, 0.6283, 0.1337], ["F", "4a", 0.2738, 0.5553, 0.8803]], "relaxed_in": "r²SCAN", "starting_structure": "a calculated one from the Materials Project"}, "ground_state": {"method": "r²SCAN", "program": "dft", "energy_above_hull_meV_per_atom": 11, "magnetic_order": "none"}, "notes_on_the_results": {"notes": ["By Löwdin's projections, V's d orbitals hold 3.08 electrons, and dxy + dx²−y² − (dxz + dyz)/2 − dz² is −0.45, with z along the axis of Vzz. These counts move charge from anions to cations, so they compare only between sites with like neighbours, and to about 0.03 electron. A positive imbalance makes Vzz more positive, but uneven p orbitals, which aren't counted, often outweigh it.", "Where the asymmetry is near 1, Vzz's sign and axis say little.", "The remaining notes are on the crystal's structure and ground state.", "The crystal lies 11 meV per atom above another structure of this formula, one from our own calculations in space group P2_1/c."]}, "run_times": {"this_property": ["r²SCAN single point with electric field gradients (20 atoms, 150 k-points): 31 s on 4 vCPUs (Intel Xeon).", "r²SCAN single point (20 atoms, 150 k-points): 49 s on 4 vCPUs (Intel Xeon).", "Together these used 5.3 vCPU-minutes."]}}